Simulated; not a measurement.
{"formula": "Rb2CrSnCl6", "space_group": "C2/m", "property": "effective masses", "method": {"name": "r²SCAN+U+rVV10 without spin–orbit coupling or phonons, as the bare bands' conductivity masses, averaged over each edge's carriers at 300 K", "program": "The DFT code and BoltzTraP2 26.3.1"}, "notes": ["A carrier's mass is the harmonic mean over directions.", "The distance to the next band is the least at one k-point, among the states within 0.1 eV of the edge.", "The moments are held in their order, which a real crystal may have lost at 300 K. Another order, even of nearly the same energy, can halve or double a heavy mass.", "These masses can depend strongly on the U, and with the same U two codes differed by a quarter in one of our tests. Real carriers in such a crystal may hop as small polarons, which are left out.", "The remaining notes are on the crystal's structure and ground state.", "In our tests on five chlorides and bromides, the gap in r²SCAN with a U was up to 1.5 eV too narrow.", "r²SCAN+U+rVV10 can choose the wrong magnetic order, or give one to a crystal that really has none.", "With a U, an order of the d orbitals can distort a crystal far more than it really does."], "caution": "Some of these results are doubtful; see the notes after them.", "values": {"electron_mass_mₑ": 6.9, "electron_masses_by_direction_mₑ": {"along b": 3.5, "at 10° from c": 7.8, "at 10° from the normal to the bc plane": 44}, "electron_density_of_states_mass_mₑ": 8.0, "effective_density_of_conduction_states_at_300_K_per_cm3": 5.7e+20, "distance_to_the_next_conduction_band_of_its_spin_eV": 1.23, "hole_mass_mₑ": 1.8, "hole_masses_by_direction_mₑ": {"at 25° from the normal to the ab plane": 0.88, "along b": 2.4, "at 5° from [10−1]": 7.1}, "hole_density_of_states_mass_mₑ": 1.7, "effective_density_of_valence_states_at_300_K_per_cm3": 5.7e+19, "distance_to_the_next_valence_band_of_its_spin_eV": 1.25}, "structure": {"cell": {"a": 12.73, "b": 7.154, "c": 7.395, "beta": 122.48}, "sites": [["Rb", "4i", 0.2578, 0, 0.7659], ["Cr", "2a", 0, 0, 0], ["Sn", "2d", 0, 0.5, 0.5], ["Cl", "4i", 0.2453, 0, 0.3132], ["Cl", "8j", 0.0392, 0.2368, 0.8104]], "relaxed_in": "r²SCAN+U+rVV10 (U = 1 eV on Cr)", "starting_structure": "a calculated one from the Alexandria database"}, "ground_state": {"method": "r²SCAN+U+rVV10", "program": "dft", "energy_above_hull_meV_per_atom": 47, "magnetic_order": "antiferromagnetic", "kind_of_order_is_decided_in_this_method": false}, "notes_on_the_results": {"notes": ["The gap of these bands, 0.99 eV, is well under HSE06's, 2.30, but HSE06 can overstate the gaps of such compounds, so either may be the nearer.", "The magnetic cell is twice as large as the crystal's primitive cell. That folds the bands, so the next band can be the same one, brought from another wavevector.", "The remaining notes are on the crystal's structure and ground state.", "The crystal's relaxation began in space group Fm-3m with 10 atoms in the primitive cell, and didn't keep that symmetry.", "The magnetic order is undecided, since the lowest states are too close to rank with confidence.", "The gap depends on the order: in r²SCAN+U+rVV10 and on the same k-points, another state, with a net moment of 4.0 μB per formula unit, has a gap that is 0.75 eV narrower."], "on_the_method": {"known_error": "We have no test on magnets or on bands as narrow as its electrons', whose masses depend strongly on the functional and the U, and whose real carriers often hop as small polarons."}}, "run_times": {"this_property": ["r²SCAN+U+rVV10 single point with band energies, 5 runs (20 atoms, 256 k-points, spin-polarised): from 56 s (bands at 32 k-points) to 2.4 min (bands at 320 k-points) on 16 vCPUs (Intel Xeon), summing to 9.7 min.", "BoltzTraP2, band interpolation and Boltzmann transport (20 atoms, 4 bands, 453 irreducible k-points): 3 s on 4 vCPUs (AMD EPYC).", "Together these used 2.6 vCPU-hours."]}}